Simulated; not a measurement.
{"formula": "LaAuTeS", "space_group": "R-3m", "property": "dielectric response", "method": {"name": "r²SCAN perturbation theory for the field, and r²SCAN+rVV10 finite displacements for the vibrations, at 0 K", "program": "dft", "known_error": "In our tests against measurements, in r²SCAN, electronic permittivities were typically 5% off (81 crystals)."}, "notes": ["HSE06, or a U, can also open a gap in a crystal that is really a metal, and an insulator's response then doesn't apply to it.", "The remaining notes are on the crystal's structure and ground state.", "The ground state's two gaps alone don't show whether spin–orbit coupling has inverted the bands."], "caution": "The crystal's structure or ground state is in some doubt; see the notes after the results.", "structure": {"cell": {"a": 4.662, "c": 36.004}, "sites": [["La", "6c", 0, 0, 0.1138], ["Au", "6c", 0, 0, 0.28], ["Te", "6c", 0, 0, 0.3818], ["S", "6c", 0, 0, 0.1949]], "relaxed_in": "r²SCAN+rVV10", "starting_structure": "a calculated one from the Alexandria database"}, "values": {"static_permittivity": null, "electronic_permittivity": null, "ionic_permittivity": null, "refractive_index": null, "principal_refractive_indices": null, "birefringence": null, "reflectance_below_the_gap": null, "electronic_polarisability_Å3_per_formula_unit": null, "static_permittivity_tensor": null, "electronic_permittivity_tensor": null, "born_charges_e": null, "infrared_active_frequencies_cm-1": null, "permittivity_that_each_adds": null, "other_optical_frequencies_cm-1": null, "highest_polar_longitudinal_frequency_cm-1": null}, "ground_state": {"method": "r²SCAN+rVV10", "program": "dft", "energy_above_hull_meV_per_atom": 99, "magnetic_order": "none"}, "notes_on_the_results": {"notes": ["No permittivity is given. In r²SCAN+rVV10 the crystal has no gap, so it screens a steady field completely.", "The crystal has no gap in r²SCAN+rVV10, and a separate run found one of 0.20 eV in HSE06. Band gap in HSE06, with spin–orbit coupling: 0.06 eV, against 0.20 eV without it. With it the least direct gap is 0.14 eV.", "The remaining notes are on the crystal's structure and ground state.", "The ground state's bands, in r²SCAN+rVV10, touch or overlap only slightly, and that functional can close a real gap."]}}